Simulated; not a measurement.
{"formula": "GdWO4Cl", "space_group": "C2/m", "property": "lattice thermal conductivity", "of": {"temperature_K": 300}, "method": {"name": "the phonons' Boltzmann equation with three-phonon, four-phonon and isotope scattering but none by spins, and wave-like tunnelling between branches, on forces from r²SCAN", "program": "The DFT code, phono3py 4.13 and FourPhonon 1.3, with our own scripts for the force constants", "known_error": "In our test of r²SCAN near 300 K on 7 crystals with such strongly damped phonons, it was typically a factor of 1.4 from the measured value, and mostly too low. None of those was a metal or a magnet, or held hydrogen."}, "notes": ["The crystal is taken as perfectly ordered, and any mixing of its elements on one kind of site, as in a solid solution, would usually lower the conductivity, and greatly if their masses differ widely.", "The conductivity is a mean over directions, for the perfect lattice as it is at 0 K, whether or not that survives to this temperature.", "The force constants were fitted to the forces in 100 randomly displaced supercells, with Born charges found by perturbation theory with PBEsol+U, on the crystal as relaxed in that, with a U of 6.2 eV on W.", "The forces are those of the antiferromagnetic state that was calculated, at 0 K. Heat that the spins carry is left out, and so is their scattering of phonons. That scattering would lower the lattice's part, above all where the spins are disordered. In our test at 300 K, MnF₂, MnO and MnTe, and NiO and Fe₂O₃ with a U, came out at 0.7 to 1.4 times their measured conductivities, but Cr₂O₃ at 3.4 times.", "The strongest bonds set the cubic forces' share, which says little of a loosely held atom.", "The carriers' medians are weighted by the heat that each mode carries, and that of the free path needn't be the product of the other two. These medians follow whichever modes still carry the heat, so more scattering can raise them.", "Branches are counted from the lowest at each wavevector.", "The phonons' mesh has 630 wavevectors, and a listed mode's share of the heat is that of all its equivalent wavevectors together. The modes nearest Γ also stand for the longer waves that the mesh misses, so their shares, and those of the lowest frequencies, depend on the mesh. The four-phonon rates are sampled at random, so the lifetime and share of a mode that is scattered mostly that way can be far off.", "Tunnelling between branches is in the conductivity, and is left out of the shares of the heat and of the medians.", "The heat capacity and the diffusivity too are the vibrations' alone.", "Wavevectors q are in the reciprocal axes of the conventional cell.", "The values leave out spin–orbit coupling.", "The remaining notes are on the crystal's structure and ground state.", "In a wide-gap oxide of Ti, V, Nb, Ta, Mo or W, the gap in r²SCAN is typically 0 to 15% below the measured edge of absorption, by our tests.", "r²SCAN can choose the wrong magnetic order, or give one to a crystal that really has none."], "caution": "Some of these results are doubtful; see the notes after them.", "values": {"conductivity_W_per_m_K": 1.7, "conductivity_by_axis_W_per_m_K": {"a": 1.6, "b": 1.6, "c": 1.8}, "principal_conductivities_W_per_m_K": [1.5, 1.6, 2.0], "isotopically_pure_conductivity_W_per_m_K": 1.7, "conductivity_in_100_nm_grains_W_per_m_K": 1.4, "conductivity_by_axis_within_one_100_nm_grain_W_per_m_K": {"a": 1.3, "b": 1.3, "c": 1.6}, "frequency_below_which_heat_is_carried_in_100_nm_grains_cm-1": {"50%": 44, "90%": 227}, "percent_of_heat_by_the_lowest_three_branches_in_100_nm_grains": 68, "lattice_thermal_diffusivity_mm2_per_s": 0.93, "isochoric_heat_capacity_MJ_per_m3_K": 1.83, "heat_carriers": {"median_free_path_nm": 14, "median_speed_km_per_s": 2.3, "median_lifetime_ps": 5.7, "percent_of_heat_capacity_that_carries_half_the_heat": 1.1}, "frequency_below_which_heat_is_carried_cm-1": {"50%": 38, "90%": 195}, "percent_of_heat_by_frequency_cm-1": {"0 to 50": 66, "50 to 100": 16, "100 to 150": 5, "150 to 200": 3, "200 to 250": 2, "250 to 300": 2, "300 to 350": 2, "over 350": 4}, "percent_of_heat_by_branch": {"1": 25, "2": 35, "3": 13, "4": 2, "5": 3, "6": 1, "7 to 42": 20}, "modes_that_carry_the_most_heat": [{"branch": 2, "at": "q = (0, 0, 1/9)", "equivalent_wavevectors": 2, "frequency_cm-1": 13, "speed_km_per_s": 2.5, "lifetime_ps": 70, "percent_of_heat": 2.6}, {"branch": 2, "at": "q = (0, 1/7, 1/9)", "equivalent_wavevectors": 4, "frequency_cm-1": 24, "speed_km_per_s": 3.3, "lifetime_ps": 14, "percent_of_heat": 1.9}, {"branch": 2, "at": "q = (0, 1/7, 0)", "equivalent_wavevectors": 2, "frequency_cm-1": 10, "speed_km_per_s": 1.5, "lifetime_ps": 110, "percent_of_heat": 1.8}, {"branch": 2, "at": "q = (1/5, 0, 0)", "equivalent_wavevectors": 2, "frequency_cm-1": 14, "speed_km_per_s": 2.2, "lifetime_ps": 51, "percent_of_heat": 1.8}, {"branch": 2, "at": "q = (1/5, 1/7, 0)", "equivalent_wavevectors": 4, "frequency_cm-1": 29, "speed_km_per_s": 3.0, "lifetime_ps": 16, "percent_of_heat": 1.7}, {"branch": 2, "at": "q = (1/5, 1/7, −1/9)", "equivalent_wavevectors": 4, "frequency_cm-1": 29, "speed_km_per_s": 2.9, "lifetime_ps": 18, "percent_of_heat": 1.7}, {"branch": 3, "at": "q = (1/5, 0, 0)", "equivalent_wavevectors": 2, "frequency_cm-1": 34, "speed_km_per_s": 4.8, "lifetime_ps": 9.9, "percent_of_heat": 1.6}, {"branch": 3, "at": "q = (0, 1/7, 1/9)", "equivalent_wavevectors": 4, "frequency_cm-1": 35, "speed_km_per_s": 4.2, "lifetime_ps": 7.7, "percent_of_heat": 1.6}], "heat_capacity_weighted_anharmonic_linewidth_percent_of_frequency": 4.4, "cubic_forces_at_classical_thermal_displacements_percent_of_harmonic": 14, "four_phonon_percent_of_heat_carrying_phonons_scattering": 23, "tunnelling_percent_of_conductivity": 17}, "structure": {"cell": {"a": 10.356, "b": 7.347, "c": 6.916, "beta": 107.36}, "sites": [["Gd", "4i", 0.2227, 0, 0.1154], ["W", "4i", 0.3632, 0, 0.7338], ["O", "4i", 0.2968, 0, 0.4686], ["O", "4i", 0.4582, 0, 0.1968], ["O", "8j", 0.1987, 0.3114, 0.155], ["Cl", "4i", 0.0106, 0, 0.764]], "relaxed_in": "r²SCAN", "starting_structure": "a calculated one from the Materials Project"}, "ground_state": {"method": "r²SCAN", "program": "dft", "energy_above_hull_meV_per_atom": 0, "magnetic_order": "antiferromagnetic", "kind_of_order_is_decided_in_this_method": false}, "notes_on_the_results": {"notes": ["The direction of the lowest principal value lies 21° from a.", "The conductivity would be 31% higher without four-phonon scattering, and 1% lower in the relaxation-time approximation.", "Our own correction for the longest sound waves, which phono3py's mesh samples poorly, gives 9% of the conductivity.", "The grains' walls are taken to scatter every phonon. The conductivity in grains includes 0.28 W/(m K) of tunnelling, which was calculated again with the walls' scattering added to the modes' widths. The values by axis within one grain include tunnelling.", "Tunnelling isn't calculated again for the mean values without four-phonon scattering and with one isotope of each element, but is held at 0.28 W/(m K).", "By the fitted force constants, the lowest optical mode at Γ is 48 cm⁻¹, moving the atoms mostly along b, with 81% of its kinetic energy on Cl; and the lowest mode of the waves that double the cell, at the zone-boundary point q = (1, 0, 0), is 28 cm⁻¹, moving the atoms mostly along b, with 50% of its kinetic energy on W, 32% on Gd and 18% on O. Under 40 cm⁻¹ the fit can be off by tens of cm⁻¹, and can hide a weak instability. A mode can be low because its atoms are heavy, so these shares needn't show which atom is held most loosely.", "At 300 K its phonons are strongly damped. Heat then also shifts their frequencies, which is left out, and can change the value by a third or more.", "A separate calculation of its harmonic spectrum, by frozen waves, found no imaginary mode at its own wavevectors.", "The remaining notes are on the crystal's structure and ground state.", "The magnetic order is undecided, since the lowest states are too close to rank with confidence.", "The gap depends on the order: in r²SCAN and on the same k-points, another state, with a net moment of 7.0 μB per formula unit, has a gap that is 0.07 eV narrower."]}, "run_times": {"this_property": ["Drawing of randomly displaced supercells: 2 s on 4 vCPUs (Intel Xeon).", "r²SCAN single point, 92 runs (spin-polarised): from 13 s (56 atoms, 4 k-points) to 59 s (70 atoms, 9 k-points) on 16 vCPUs (AMD EPYC), summing to 37 min.", "r²SCAN single point, 12 runs (spin-polarised): from 36 s (42 atoms, 4 k-points) to 42 s (56 atoms, 2 k-points) on 4 vCPUs (AMD EPYC), summing to 7.8 min.", "PBEsol+U single point (14 atoms, 45 k-points, spin-polarised): 19 s on 4 vCPUs (AMD EPYC).", "PBEsol+U single point (14 atoms, 180 k-points, spin-polarised): 16 s on 16 vCPUs (AMD EPYC).", "PBEsol+U relaxation (14 atoms, 45 k-points, spin-polarised, 6 steps): 14 s on 16 vCPUs (AMD EPYC).", "PBEsol+U single point with band energies, 2 runs (14 atoms, 180 k-points, spin-polarised): 27 s (bands at 63 k-points) and 33 s (bands at 106 k-points) on 16 vCPUs (AMD EPYC).", "PBEsol+U DFPT permittivity and Born charges with their ground state (14 atoms, 60 k-points, further k-points of its own for the field's response, spin-polarised): 43 s on 16 vCPUs (AMD EPYC).", "phono3py and FourPhonon, phonon Boltzmann transport with three-phonon scattering and randomly sampled four-phonon processes, after a fit of force constants to given forces (14 atoms, 630 three-phonon q-points): 6.5 min on 16 vCPUs (AMD EPYC).", "Together these used 13 vCPU-hours."]}}